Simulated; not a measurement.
{"formula": "Hf2Rh3Al", "space_group": "P-3m1", "property": "plasma frequency and Fermi velocity", "method": {"name": "r²SCAN", "program": "The DFT code and BoltzTraP2 26.3.1", "known_error": "In our tests on 28 metals, its plasma frequencies missed the measured ones by 13% in the median and were mostly too high, most of all in the magnets Fe and FeSn, at 1.7 and 2.6 times the measured."}, "notes": ["BoltzTraP2 interpolated the bands from 2234 irreducible k-points. The sums over the Fermi surface are at 300 K, without spin–orbit coupling. The plasma frequency is Drude's, unscreened. All electrons are taken to have one mean free path λ, which isn't calculated. Correlations that make electrons heavier are left out."], "structure": {"cell": {"a": 4.454, "c": 11.192}, "sites": [["Hf", "1a", 0, 0, 0], ["Hf", "1b", 0, 0, 0.5], ["Hf", "2d", "1/3", "2/3", 0.1767], ["Rh", "2c", 0, 0, 0.2593], ["Rh", "2d", "1/3", "2/3", 0.4207], ["Rh", "2d", "1/3", "2/3", 0.8919], ["Al", "2d", "1/3", "2/3", 0.6601]], "relaxed_in": "r²SCAN", "starting_structure": "a calculated one from the Alexandria database"}, "values": {"plasma_frequency_eV": 2.59, "rms_fermi_velocity_1e5_m_per_s": 2.74, "resistivity_times_mean_free_path_1e-16_ohm_m2": 22.3, "lowest_plasma_frequency_eV": 2.4, "highest_plasma_frequency_eV": 2.69, "resistivity_times_mean_free_path_along_best_axis_1e-16_ohm_m2": 20.9, "resistivity_times_mean_free_path_along_worst_axis_1e-16_ohm_m2": 26.0}, "ground_state": {"method": "r²SCAN", "program": "dft", "energy_above_hull_meV_per_atom": 52, "magnetic_order": "none"}, "notes_on_the_results": {"notes": ["The plasma frequency is 2.69 eV in the ab plane and 2.40 along c, with a root mean square of 2.59. On their own k-mesh, these sums have 0.55 states per eV and atom at the Fermi level.", "The resistivity times λ is 20.9 × 10⁻¹⁶ Ω m² in the ab plane and 26.0 along c, with a harmonic mean of 22.3."]}, "run_times": {"this_property": ["r²SCAN single point with band energies (12 atoms, 243 k-points, bands at 60 k-points): 33 s on 4 vCPUs (Intel Xeon).", "r²SCAN single point with band energies, 10 runs (12 atoms, 243 k-points): from 16 s (bands at 119 k-points) to 72 s (bands at 846 k-points) on 16 vCPUs (Intel Xeon), summing to 6.2 min.", "BoltzTraP2, band interpolation and Boltzmann transport, 5 runs (12 atoms, 6 bands): from 3 s (60 irreducible k-points) to 32 s (2,234 irreducible k-points) on 4 vCPUs (AMD EPYC), summing to 49 s.", "Together these used 1.7 vCPU-hours."]}}